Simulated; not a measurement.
{"formula": "Ba2Sr3Ca2", "space_group": "C2/m", "property": "orbital make-up of the electronic states", "method": {"name": "r²SCAN, with Löwdin's projections of the states", "program": "our DFT code", "known_error": "In our tests on 61 crystals, our DFT code and VASP agreed within 0.05 eV on a centre and 1 point on a share nine times in ten, but another choice of orbitals often changes a share by 10 to 60% of itself, and typically moves a centre by 0.1 eV, or by 0.3 for an early metal's d and 0.7 for a metal's p."}, "notes": ["Our DFT code projects the states on free atoms' orbitals, made orthogonal by Löwdin's method, and our own script averages over energy, so counts and shares are approximate."], "caution": "Some of these results are doubtful; see the notes after them.", "structure": {"cell": {"a": 15.291, "b": 4.703, "c": 10.858, "beta": 98.84}, "sites": [["Ba", "4i", 0.1317, 0, 0.4377], ["Sr", "2a", 0, 0, 0], ["Sr", "4i", 0.2832, 0, 0.8557], ["Ca", "4i", 0.4261, 0, 0.2646]], "relaxed_in": "r²SCAN", "starting_structure": "a calculated one from the Alexandria database"}, "values": {"filled_shells": null, "shares_at_the_fermi_level_percent": null}, "ground_state": {"method": "r²SCAN", "program": "our DFT code", "energy_above_hull_meV_per_atom": 14, "magnetic_order": "none", "kind_of_order_is_decided_in_this_method": false}, "notes_on_the_results": {"notes": ["A run for this analysis departs from the ground state's: a moment differs by 0.38 μB. So one of the two isn't converged, or they are in different states. For that reason its figures, which follow, don't count as the crystal's values. Filled states per atom, of the shells that this analysis covers, with their centre, and in brackets their mean energies around the 10% and the 90% mark: Ba 5p, 6.0 electrons at −14.58 eV (−14.73 to −14.48). Energies are from the Fermi level, and states are counted down to −17 eV. A shell may have gaps between its marks, and a little weight in a distant band can pull either one far out.", "A run for this analysis departs from the ground state's: a moment differs by 0.38 μB. So one of the two isn't converged, or they are in different states. For that reason its figures, which follow, don't count as the crystal's values. States at the Fermi level, per eV and per atom of each element: Ba 5d 0.500, Sr 4d 0.381 and Ca 3d 0.261. So the states there are 28% Ba 5d, 33% Sr 4d, 15% Ca 3d and 24% in other orbitals. The d shells of Ba, Sr and Ca are wide enough to take in part of their neighbours' states, so their shares can be too high. All the states, of both spins, per eV and atom: 0.502 at the Fermi level. Below it they average 0.761 over 0.3 eV and 0.903 over 1.5 eV, and above it 0.828 and 1.716. Within 1.5 eV of the Fermi level, and averaged over about 0.1 eV, that density is highest (2.35) at +1.35 eV. It is lowest (0.48) at −0.05 eV.", "The remaining notes are on the crystal's structure and ground state.", "The crystal's relaxation moved far from the starting structure.", "No moments are counted, by the atomic spheres and the net moment, but the run that gives the ground state's energy is spin-polarised, which the real crystal may not be. Its spin density's absolute value adds up to 0.52 μB per atom. Other results here may be for a state without spin. A rougher run with a net moment of 1 μB held in the primitive cell lay 8.7 meV per atom lower, so a state with moments probably lies lower."]}, "run_times": {"this_property": ["Our DFT code, r²SCAN single point with density of states, 4 runs (7 atoms, 1,350-point k-mesh for the density of states, spin-polarised): from 8.4 min (720 k-points) to 13 min (256 k-points) on 16 vCPUs (AMD EPYC), summing to 40 min.", "Of these, the runs added for the analysis of the shells (methods run: r²SCAN) used 5.9 vCPU-hours.", "Of these, the runs added for the analysis of the Fermi level (methods run: r²SCAN) used 4.6 vCPU-hours.", "A calculation may also rest on runs that weren't added for it."]}}